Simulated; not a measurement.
{"formula": "Ca2LaMn3O9", "space_group": "Pnma", "property": "orbital make-up of the electronic states", "method": {"name": "r²SCAN+U (U = 1.7 eV on Mn), with Löwdin's projections of the states", "program": "our DFT code", "known_error": "In our tests on eleven compounds of Cr to Ni, VASP's U, which acts on other orbitals than our DFT code's, gave the d states 1 to 9 points more of the valence edge, in one made the lowest empty state another band's, and moved the d states' centre up by up to 0.4 eV and the anion's p down by up to 0.6 in the five where those were compared, while another choice of orbitals often changes a share by 10 to 60% of itself."}, "notes": ["Our DFT code projects the states on free atoms' orbitals, made orthogonal by Löwdin's method, and our own script averages over energy, so counts and shares are approximate.", "A shell's centre is the mean energy of the middle 80% of its filled states, over all its element's atoms, and its marks are the means around their 10% and 90% points. Its count includes its share of the bonds, so a formally empty shell has one too.", "What a shell has below the lowest energy that is counted, as in the 2s bands of N, O and F, is left out, so its count can be short.", "Energies are from the Fermi level, and states are counted down to −12 eV. A shell may have gaps between its marks, so its centre is a mean and needn't be a level. Weight in a distant band can pull a mark far out, and the centre too.", "The U lowers the filled states of the shell that it acts on and raises the empty ones, so these figures depend on its size.", "Densities of states are of both spins, and are converged to about 5%, except beside narrow peaks and in dips. Those at the Fermi level are averaged over about 0.1 eV, so beside a steep edge they take in its tail.", "The rest of the states lies in shells that aren't named, such as most elements' outer s, or in no orbital, as between the atoms. Most metals' empty p shells aren't projected on, so their neighbours' counts and shares take in part of that weight.", "The empty d shell of Ca is projected on for the shares, and not for the counts.", "The d shells of Ca and La are wide enough to take in part of the neighbours' states, so their weight in the filled states and at the Fermi level can be too high.", "The f shell of La is empty in the free atom, so its count is mixed in from other states, and its weight in the filled states and at the Fermi level depends much on the projection.", "The remaining notes are on the crystal's structure and ground state.", "r²SCAN+U can choose the wrong magnetic order, or give one to a crystal that really has none."], "caution": "The crystal's structure or ground state is in some doubt; see the notes after the results.", "values": {"filled_shells": {"La 5d": {"electrons_per_atom": 1.2, "centre_eV": -3.95, "lower_mark_eV": -6.1, "upper_mark_eV": -2.0}, "La 4f": {"electrons_per_atom": 0.2, "centre_eV": -2.9, "lower_mark_eV": -5.5, "upper_mark_eV": -1.7}, "Mn 3d": {"electrons_per_atom": 4.8, "centre_eV": -4.69, "lower_mark_eV": -6.5, "upper_mark_eV": -1.7}, "O 2p": {"electrons_per_atom": 5.0, "centre_eV": -3.51, "lower_mark_eV": -6.0, "upper_mark_eV": -1.7}}, "states_at_the_fermi_level_per_eV_per_atom": 0.13, "mean_states_per_eV_per_atom_in_ranges_from_the_fermi_level": {"−1.5 to 0 eV": 0.11, "−0.3 to 0 eV": 0.11, "0 to 0.3 eV": 0.13, "0 to 1.5 eV": 0.1}, "shares_at_the_fermi_level_percent": {"Mn 3d": 55, "O 2p": 36, "Ca 3d": 1, "the rest": 8}, "states_at_the_fermi_level_per_eV_per_atom_of_its_element": {"Ca 3d": 0.006, "La 5d": 0.006, "La 4f": 0.002, "Mn 3d": 0.35, "O 2p": 0.076}}, "structure": {"cell": {"a": 16.156, "b": 7.574, "c": 5.371}, "sites": [["Ca", "4c", 0.0132, 0.25, 0.4898], ["Ca", "4c", 0.1777, 0.25, -0.0015], ["La", "4c", 0.3393, 0.25, 0.4912], ["Mn", "4a", 0, 0, 0], ["Mn", "8d", 0.1646, 0.0018, 0.494], ["O", "4c", 0.1649, 0.25, 0.5615], ["O", "4c", 0.3303, 0.25, 0.9407], ["O", "4c", 0.4929, 0.25, 0.5752], ["O", "8d", 0.0719, 0.5365, 0.714], ["O", "8d", 0.095, 0.0389, 0.208], ["O", "8d", 0.2416, 0.5273, 0.7667]], "relaxed_in": "r²SCAN+U (U = 1.7 eV on Mn)", "starting_structure": "a calculated one from the Materials Project"}, "ground_state": {"method": "r²SCAN+U", "program": "our DFT code", "energy_above_hull_meV_per_atom": 2, "magnetic_order": "ferromagnetic"}, "notes_on_the_results": {"notes": ["Within 1.5 eV of the Fermi level the density of states, per eV and atom and averaged over about 0.1 eV, is highest (0.92) at the lower end of that range. Unaveraged, it is under 0.002, as in a gap or a very light band, from about −1.33 to −0.78 eV.", "The remaining notes are on the crystal's structure and ground state.", "The gap depends on the magnetic order: on the k-points of the final runs in r²SCAN+U, an order with opposed spins at +7.1 meV per Mn has a gap of about 0.4 eV, where the given order has none.", "The electrons with a U may settle in several states, and this is the lowest that a search found in this cell.", "The ground state's Fermi level lies about 0.8 eV above a gap of about 0.6 eV, with 4 electrons between them for every 60 atoms.", "The crystal comes out as a metal with its U, which suits insulators: a U favours moments, and an order of charges or orbitals that would open a gap can be missed."]}, "run_times": {"this_property": ["Our DFT code, r²SCAN+U single point with density of states, 2 runs (60 atoms, 105 k-points, 432-point k-mesh for the density of states, spin-polarised): 6.1 to 17 min each on 16 vCPUs.", "Of these, the runs added for the analysis of the shells (methods run: r²SCAN+U) used 98 vCPU-minutes.", "Of these, the runs added for the analysis of the Fermi level (methods run: r²SCAN+U) used 4.6 vCPU-hours.", "A calculation may also rest on runs that weren't added for it."]}}